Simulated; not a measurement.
{"series": "MoOCl4* + SiCl3* → MoOCl3* + SiCl4*, on the clean faces of conductors", "what_changes": "the face", "about": "These values are gathered from the members' own records, and the series may have further members that aren't given here. A pair of members is compared in the methods that have both. The methods disagree on it if two put it in opposite orders, each by more than any stated margin, and it's otherwise too close to tell if one is within that margin. Signs are counted likewise. A percentage is null where the mean size is within the margin. Agreement between methods doesn't show that they're right.", "quantities": [{"quantity": "the reaction's energy, in eV", "methods_and_checks": ["Plane-wave PAW DFT. rev-vdW-DF2 made the structures and vibrations, from starts that learned potentials proposed, and r²SCAN+rVV10, optB88-vdW and RPBE are single points on those structures. optB88-vdW is close kin to rev-vdW-DF2, so their agreement shows little, and RPBE has no dispersion, so it binds large fragments too weakly. A star marks what is adsorbed. Each fragment is alone in its cell on a clean face, where a film that grows is crowded and rough. Energies are electronic, with no zero-point energy unless they say so. Against 9 binding energies of H, O and small molecules on Ru, Rh and Ir, derived from measurements, the mean absolute error was 0.33 eV (29% of the mean size) in rev-vdW-DF2, 0.49 (43%) in r²SCAN+rVV10, 0.33 (29%) in optB88-vdW and 0.29 (25%) in RPBE. In rev-vdW-DF2, all of them were too strong. RPBE's error is mostly that of NH₃ and two alkanes, which it binds too weakly or not at all. In rev-vdW-DF2, 7 differences between them of over 0.2 eV (0.61 on average) were 25% off, and 100% had the right sign. So rev-vdW-DF2 missed our pass mark (0.2 eV and 25%, with differences under 50% off and 85% right in sign). Trends between faces are barely tested. No measured case had a halogen, a precursor or a large ligand, or was on Mo or a compound. In all 26 whole reactions that were checked against tabulated enthalpies (of metal halides, carbonyls and RuO₄), all four methods put the way from the gaseous precursor to the film too far uphill, by a mean 1.6 to 1.9 eV a molecule (47% to 57% of the mean size). Their spread doesn't show this error, and how it's shared among the steps is unknown."], "members": [{"member": "Mo₃Si(110)", "note": "SiCl4* is taken as it lands from the gas, with no full bond from its Si to the slab. A form with one may be much lower, and may be the one in which it lands on another face.", "rev-vdW-DF2": 0.76, "r²SCAN+rVV10": 0.6, "optB88-vdW": 0.75, "RPBE": 0.59}, {"member": "Mo₅Si₃(110)", "note": "SiCl4* is taken as it lands from the gas, with no full bond from its Si to the slab. A form with one may be much lower, and may be the one in which it lands on another face. MoOCl3* is 0.71 eV higher in rev-vdW-DF2 in the lowest pose found with no bond past the usual limit.", "rev-vdW-DF2": 0.43, "r²SCAN+rVV10": 0.34, "optB88-vdW": 0.33, "RPBE": -0.35}, {"member": "hexagonal MoSi₂(10-11)", "note": "SiCl4* is taken as it lands from the gas, with no full bond from its Si to the slab. A form with one may be much lower, and may be the one in which it lands on another face.", "rev-vdW-DF2": -0.03, "r²SCAN+rVV10": 0.18, "optB88-vdW": -0.09, "RPBE": -0.45}, {"member": "tetragonal MoSi₂(110)", "rev-vdW-DF2": -0.29, "r²SCAN+rVV10": -0.31, "optB88-vdW": -0.31, "RPBE": -0.2}, {"member": "tetragonal MoSi₂(112)", "note": "SiCl4* is taken as it lands from the gas, with no full bond from its Si to the slab. A form with one may be much lower, and may be the one in which it lands on another face. MoOCl4* moves distant atoms of the slab by up to 0.46 Å, so its energy may include a change of the face itself.", "rev-vdW-DF2": 0.09, "r²SCAN+rVV10": 0.05, "optB88-vdW": 0.19, "RPBE": 0.27}]}, {"quantity": "the barrier, as the rise from the reactants to the highest of them, the top and the products, in eV"}]}